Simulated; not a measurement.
{"formula": "Ti6InSb2", "space_group": "P-62m", "property": "relaxed structure and formation energy", "method": {"name": "r²SCAN", "program": "dft", "known_error": "On compounds other than oxides and halides in our tests, it missed measured formation enthalpies by 0.06 eV per atom and volumes by 1.6% on average. Its competing phases and elements may have used any of our builds. Put on one zero, their energies agreed within 0.13 meV per atom in nine of ten, but about one magnetic run in fifty ended in another state."}, "notes": ["A learned potential took the relaxation's first steps, and DFT finished it. No distortion of lower symmetry was looked for, except any that an order of spins or orbitals brings, so the crystal may be unstable against one.", "The values with spin–orbit coupling rest on a further run, with no atom moved. All the others leave it out.", "The hull is built from a list of measured and predicted phases of these elements, in the same method. Most of those were relaxed by a learned potential and then loosely by DFT, which in a few left the potential's cell as it was.", "In our tests the cohesive energies of 22 transition metals missed by 0.4 eV per atom on average, and a compound carries its elements' errors in proportion.", "The states at the Fermi level are averaged over about 0.1 eV.", "A label such as Ti1 counts that element's sites, in the structure's order.", "The formation energy is relative to ω-Ti (lower in r²SCAN than its usual form), tetragonal In and rhombohedral Sb.", "Our list of phases has no other structure of this formula, so none was compared."], "structure": {"cell": {"a": 7.267, "c": 3.73}, "sites": [["Ti", "3f", 0.408, 0, 0], ["Ti", "3g", 0.7407, 0, 0.5], ["In", "1a", 0, 0, 0], ["Sb", "2d", "1/3", "2/3", 0.5]], "relaxed_in": "r²SCAN", "before_relaxation": {"source": "a calculated one from the Open Quantum Materials Database", "space_group": "P-62m", "cell": {"a": 7.289, "c": 3.709}, "sites": [["Ti", "3f", 0.4081, 0, 0], ["Ti", "3g", 0.7387, 0, 0.5], ["In", "1a", 0, 0, 0], ["Sb", "2d", "1/3", "2/3", 0.5]]}}, "values": {"formation_energy_eV_per_atom": -0.348, "energy_above_hull_meV_per_atom": 95, "cohesive_energy_eV_per_atom": 4.3, "band_gap_eV": 0.0, "states_at_fermi_level_per_eV_per_atom": 0.48, "unenhanced_sommerfeld_coefficient_mJ_per_K2_per_mol_of_atoms": 1.14, "density_g_per_cm3": 6.28, "volume_Å3_per_atom": 18.95, "magnetic_order": "none", "formation_energy_with_spin_orbit_eV_per_atom": -0.349, "band_gap_with_spin_orbit_eV": 0.0, "states_at_fermi_level_with_spin_orbit_per_eV_per_atom": 0.48, "dimensions_of_bonding": 3, "is_polar": false, "nearest_neighbours_Å": {"Ti–In": 2.65, "Ti–Sb": 2.73}, "neighbours": {"Ti1": "4 Sb at 2.89 Å, 1 In at 2.96 Å and 6 Ti (2 at 3.05 and 4 at 3.20 Å)", "Ti2": "2 In at 2.65 Å, 2 Sb at 2.73 Å and 8 Ti (2 at 3.05, 4 at 3.20 and 2 at 3.26 Å)", "In": "9 Ti (6 at 2.65 and 3 at 2.96 Å) [tricapped trigonal prism]", "Sb": "9 Ti (3 at 2.73 and 6 at 2.89 Å)"}, "shortest_distances_of_other_pairs_Å": {"In–In": 3.73, "Sb–Sb": 3.73}, "lowest_mixture_of_other_formulas": [{"formula": "Ti2Sb", "space_group": "Cmce", "share_of_atoms": 0.667, "formation_energy_eV_per_atom": -0.551, "structure_is_from": "our own calculations"}, {"formula": "Ti2In", "space_group": "I4/mmm", "share_of_atoms": 0.333, "formation_energy_eV_per_atom": -0.227, "structure_is_from": "OQMD"}], "energy_above_that_mixture_meV_per_atom": 95}, "notes_on_the_results": {"notes": ["No lower state came from starting with parallel or opposed spins."]}, "run_times": {"relaxation_and_ground_state": ["The learned potential PET-MAD, first guess at the structure, which DFT may not use (9 atoms): 12 s on 4 vCPUs (AMD EPYC).", "r²SCAN single point, 9 runs: from 16 s to 72 s (both of those: 9 atoms, 250 k-points, spin-polarised, light settings) on 4 vCPUs, summing to 5.2 min.", "r²SCAN single point, 3 runs (18 atoms, 180 k-points, spin-polarised, light settings): 30 to 56 s each on 16 vCPUs, summing to 2.1 min.", "r²SCAN relaxation (9 atoms, 250 k-points, 6 steps): 32 s on 4 vCPUs (Intel Xeon).", "r²SCAN single point with band energies (9 atoms, 396 k-points, bands at 132 k-points): 11 s on 16 vCPUs (Intel Xeon).", "r²SCAN single point with density of states (9 atoms, 128 k-points, 1,024-point k-mesh for the density of states): 21 s on 4 vCPUs (Intel Xeon).", "r²SCAN+SOC single point with density of states (9 atoms, 128 k-points, 1,024-point k-mesh for the density of states): 55 s on 16 vCPUs (Intel Xeon).", "Together these used 76 vCPU-minutes."]}}